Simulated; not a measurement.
{"formula": "Bi2O2S", "space_group": "Pnnm", "property": "effective masses", "method": {"name": "r²SCAN without spin–orbit coupling or phonons, as the bare bands' conductivity masses, averaged over each edge's carriers at 300 K", "program": "The DFT code and BoltzTraP2 26.3.1", "known_error": "Without spin–orbit coupling, masses in compounds of Tl, Pb, Bi, Po or At can be far off, and in our tests on two lead chalcogenides were about four times the measured ones or more."}, "notes": ["A carrier's mass is the harmonic mean over directions.", "The distance to the next band is the least at one k-point, among the states within 0.1 eV of the edge.", "Spin–orbit coupling on its heavy atoms can change the masses markedly.", "Coordinates of k are in the reciprocal axes of the conventional cell.", "The remaining notes are on the crystal's structure and ground state.", "Without spin–orbit coupling, the gap in r²SCAN of a compound of Pb, Bi or Po can be far wider than the real one, as it is in PbTe and Bi₂Te₃.", "With spin–orbit coupling a gap in r²SCAN is usually too narrow, so it needn't be nearer the real one than the gap without."], "values": {"electron_mass_mₑ": 0.23, "electron_masses_by_direction_mₑ": {"along a": 0.18, "along c": 0.2, "along b": 0.4}, "electron_density_of_states_mass_mₑ": 0.24, "effective_density_of_conduction_states_at_300_K_per_cm3": 2.9e+18, "conduction_bottom_at": "Γ", "distance_to_the_next_conduction_band_eV": 0.58, "hole_mass_mₑ": 1.0, "hole_masses_by_direction_mₑ": {"along c": 0.48, "along a": 1.3, "along b": 30}, "hole_density_of_states_mass_mₑ": 3.0, "effective_density_of_valence_states_at_300_K_per_cm3": 1.3e+20, "valence_top_at": "near k = (0.47, 0.02, 0)", "distance_to_the_next_valence_band_eV": 0.0}, "structure": {"cell": {"a": 3.92, "b": 11.965, "c": 3.849}, "sites": [["Bi", "4g", 0.1111, 0.3556, 0], ["O", "4g", 0.4232, 0.7486, 0], ["S", "2a", 0, 0, 0]], "relaxed_in": "r²SCAN", "starting_structure": "a calculated one from the Materials Project"}, "ground_state": {"method": "r²SCAN", "program": "dft", "energy_above_hull_meV_per_atom": 0, "magnetic_order": "none"}, "notes_on_the_results": {"notes": ["The valence band comes within 0.02 eV of its top at the zone-boundary point k = (0.5, 0.5, 0) too."]}, "run_times": {"this_property": ["r²SCAN single point with band energies, 2 runs (10 atoms, 50 k-points): 5 s (bands at 1 k-point) and 13 s (bands at 70 k-points) on 4 vCPUs.", "r²SCAN single point with band energies, 5 runs (10 atoms, 50 k-points): from 11 s (bands at 320 k-points) to 23 s (bands at 252 k-points) on 16 vCPUs (Intel Xeon), summing to 78 s.", "BoltzTraP2, band interpolation and Boltzmann transport (10 atoms, 6 bands, 831 irreducible k-points): 37 s on 4 vCPUs (AMD EPYC).", "Together these used 24 vCPU-minutes."]}}